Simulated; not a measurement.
{"formula": "Ni21SnB20", "space_group": "Pm-3m", "property": "optical response and colour of a metal", "method": {"name": "r²SCAN", "program": "dft", "known_error": "In our tests on 21 metals, its reflectance near 633 nm missed the measured one by 4 percentage points in the median, but by 19 to 28 in copper, TiN and AuAl₂, and in an earlier test by 38 in VN."}, "notes": ["The spectrum is that of independent particles, without local fields or spin–orbit coupling. The free electrons' damping isn't calculated, but taken as 0.1 eV. The transitions between bands are smeared by 0.1 eV, and their lifetimes, which would smooth peaks and dips, are left out.", "A reflectance is a flat surface's at normal incidence, and the colour is that of its mirror reflection in daylight. They and ε are means over polarisations. The film is free-standing and has that mean ε, and the sunlight is AM1.5G. The sphere is far smaller than the wavelength, and a value for a range is a mean over photon energy.", "The lowest plasmon is taken as the first energy at which ε₁ rises through zero with an ε₂ under 2, or under 5 if that zero is sharp. The strongest peak of energy loss can lie far higher. Over 8 eV ε₁ often grazes zero, so the plasmon can be many eV wide, and another zero could have counted. Its energy hasn't been tested against measurement.", "The remaining notes are on the crystal's structure and ground state.", "r²SCAN puts grey tin, the reference for Sn, about 0.1 eV per atom too far below white tin, the metal (against the real difference in Mehl et al., arXiv:2010.07168). So a metal's formation energy can be about 0.1 eV too high for each Sn atom, as our fit to measured intermetallics also finds, with a wide scatter. That changes its energy above the hull only where elemental Sn is a competing phase."], "values": {"unscreened_plasma_energy_of_free_electrons_eV": 2.27, "lowest_plasmon_eV": 11.65, "interband_onset_eV": null, "reflectance_percent": {"450 nm": 44, "550 nm": 45, "633 nm": 55, "650 nm": 57}, "permittivity_at_633_nm": {"ε1": -4.5, "ε2": 13}, "interband_ε2": {"0.5 eV": 59, "0.75 eV": 28, "1 eV": 37, "1.25 eV": 36, "1.5 eV": 29, "2 eV": 13, "3 eV": 8.8, "5 eV": 8.1}, "plasmonic_quality_−ε1/ε2_at_633_nm": 0.34, "colour_CIELAB": {"L*": 74, "a*": 5, "b*": 4, "C*": 6}, "sunlight_absorbed_by_an_opaque_piece_percent": 45, "daylight_through_a_10_nm_film_percent": 35, "absorption_of_a_small_sphere_in_water_um2_per_um3": {"400 to 700 nm": 21, "700 to 1350 nm": 4.5}, "mean_interband_ε2_from_800_to_2500_nm": 35}, "structure": {"cell": {"a": 7.129}, "sites": [["Ni", "3c", 0, 0.5, 0.5], ["Ni", "6e", 0.265, 0, 0], ["Ni", "12j", 0.5, 0.2069, 0.2069], ["Sn", "1b", 0.5, 0.5, 0.5], ["B", "8g", 0.2074, 0.2074, 0.2074], ["B", "12i", 0, 0.3014, 0.3014]], "relaxed_in": "r²SCAN", "starting_structure": "a measured one from the Crystallography Open Database"}, "ground_state": {"method": "r²SCAN", "program": "dft", "energy_above_hull_meV_per_atom": 14, "magnetic_order": "none"}, "notes_on_the_results": {"notes": ["The mean ε₁ first rises through zero at 0.74 eV, but with an ε₂ of 29 that is too damped to count as a plasmon. The lowest zero that is sharp, or has little loss, is the plasmon at 11.65 eV.", "The mean ε₂ of the transitions between bands is already over 1 at 0.3 eV, the lowest energy that is looked at, so no onset is given. A clear window, in which it stays under 1 just above the plasmon, is looked for only where the plasmon lies under 5 eV.", "The absorption of a small sphere of it in water has no strong, clear peak between 0.5 and 5 eV, but rises to 43 μm² per μm³ by 5 eV. The sphere's plasmon needs ε₁ near −3.5 and a small ε₂."]}, "run_times": {"this_property": ["r²SCAN single point with independent-particle optics (42 atoms, 256 k-points, 462 bands, k·p interpolation between the k-points): 95 s on 16 vCPUs (AMD EPYC)."]}}